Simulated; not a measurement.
{"formula": "La2GaAl", "space_group": "Amm2", "property": "magnetic ground state among collinear orders", "method": {"name": "r²SCAN", "program": "dft", "known_error": "On metals with no moment on V to Ni or in an f shell in our tests, it told rightly whether a magnet has a net moment or is an antiferromagnet in 4 of 7, gave moments to 7 of 18 that have no magnetic order, and made weak magnets' moments several times too large. Its competing phases and elements may have used any of our builds. Put on one zero, their energies agreed within 0.13 meV per atom in nine of ten, but about one magnetic run in fifty ended in another state."}, "notes": ["The moments are spins alone, and a site's is that within a sphere whose radius is about 0.4 of its atom's shortest bond.", "A label such as La1 counts that element's sites, in the structure's order.", "The polarisation is averaged over about 0.1 eV."], "caution": "Some of these results are doubtful; see the notes after them.", "values": {"magnetic_order": "ferromagnetic", "kind_of_order_is_decided_in_this_method": false, "net_moment_μB_per_formula_unit": 0.35, "magnetisation_T": 0.035, "site_moments_μB": {"La1": 0.06, "La2": 0.06}, "spin_polarisation_at_fermi_level_percent": 43, "list_of_orders": [{"order": "parallel spins", "energy_meV_per_magnetic_atom": 0}, {"order": "no moments", "energy_meV_per_magnetic_atom": 4.9}]}, "structure": {"cell": {"a": 4.286, "b": 4.64, "c": 11.602}, "sites": [["La", "2a", 0, 0, 0], ["La", "2b", 0.5, 0, 0.2822], ["Ga", "2a", 0, 0, 0.7098], ["Al", "2b", 0.5, 0, 0.5796]], "relaxed_in": "r²SCAN", "starting_structure": "a calculated one from the Alexandria database"}, "ground_state": {"method": "r²SCAN", "program": "dft", "energy_above_hull_meV_per_atom": 21}, "notes_on_the_results": {"notes": ["By their coarse meshes of k-points, the list's energies can be several meV off.", "The magnetic order is undecided, since the lowest states are too close to rank with confidence. One of them has no moments, and the values are for another. DFT often gives a metal weak moments that the real one lacks, so this one's may not be real.", "No state is clearly lower than this one, of those found from seven collinear starts. The list's distances and energies, per La, are from rougher runs with fewer k-points, on the structure relaxed from parallel spins. With the two compared states relaxed and with the full k-points, the best other state lies 3.1 meV per La higher. One rougher run, whose opposed spins are slight within the atomic spheres, ended 0.7 meV per La below parallel spins, and isn't counted among the other states."]}}